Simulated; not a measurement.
{"material": "amorphous B₁O₁.₂₉N₀.₁₄ on Si", "family": "amorphous insulators on silicon, germanium and other cubic channels", "design": {"channel": "Si", "host": "B", "guest": null, "share": 0.3, "nitrogen": 0.1}, "what": "one periodic stack of amorphous B₁O₁.₂₉N₀.₁₄ and Si(001), with two interfaces", "formula": "B60N10O91Si88", "method": "A stack is periodic, with two abrupt interfaces on Si(001), and has no native oxide, interlayer, hydrogen or fixed charge. The insulator has just enough extra anions to take the electrons of the faces' cut bonds. The insulator was melted and quenched between the faces by the learned potential PET-MAD, with every mass set to 25 u, under restraints that keep the channel whole, its back bonds free of anions, the anions apart and the film unpolarised. Then r²SCAN relaxed it for up to about eight steps at one k-point, with the channel's inner planes held, and lined up the two sides by the potentials at their atoms. The insulator's edges are medians over 6 cells of the glass alone, which PET-MAD quenched and r²SCAN relaxed. They are from PBE0 with 1/ε∞ of exact exchange, in one snapshot of PET-MAD's zero-point and 300 K vibrations. The channel's edges are HSE06's at r²SCAN's lattice, with the valence edge raised as spin–orbit coupling raises r²SCAN's. The code is our DFT code, but for the channel's lattice and spin–orbit shift and the glass's ε∞, which are VASP's.", "check_against_measurements": {"summary": "This method failed its check, against internal photoemission from one group on 12 channels and photoemission from seven groups on silicon. Between channels, a change in the insulator's conduction edge over the channel's valence edge was 0.68 eV off (root mean square), where 0.5 was allowed and predicting no change gives 0.70. A change of insulator was 0.69 eV off for electrons, against 0.64, and 0.87 for holes, against 0.92. Without silica, both were about twice as far off as predicting no change. Against internal photoemission, the conduction edges of insulators other than silica lay 0.5 eV too low on silicon, on average, and 0.5 eV too high on germanium. Barriers for holes were 0.7 eV too high on average, and Al₂O₃'s and HfO₂'s on silicon 0.9 to 2.3 eV too high. Nine of the alloy channels weren't compared, SiGe among them. The channel's gap, which the barrier for electrons subtracts, is unchecked, as are the density, the permittivity and the bonds.", "properties": {}}, "caveats": ["The potential feels no long-range field, and it sets where the ions near the interface end up, and so the interface's dipole. Melting eight pairs again in r²SCAN moved their mean barriers by up to 0.7 eV, and the standard errors leave that out.", "A stack has a gap if r²SCAN gives it over 0.3 eV at its one k-point. The others are averaged in, and the mean is unsound if they are the majority.", "By our own rule, a cell is partly crystallised if its cations' strongest Bragg peak is over half a perfect crystal's. Glassy ones have 0.15 to 0.4 of it, and some lie between.", "The hybrid's gaps of these glasses can miss those of real films by about 2 eV either way. Silica's is 9.9 eV against a measured 8.9 (Afanas'ev and Stesmans, 2000)."], "this_stack": {"electron_barrier_ev": 2.787, "hole_barrier_ev": 5.422, "r2scan_gap_at_one_k_point_ev": 1.289}, "mean_of_all_stacks": {"electron_barrier_ev": 3.547, "hole_barrier_ev": 4.659, "percent_with_a_gap": 70.0}, "partly_crystallised": false, "strongest_bragg_peak_of_the_cations": 0.187, "mean_atom_of_the_channel_faces": {"bonds_to_insulator_anions": 2.062, "bonds_to_insulator_cations": 0.0, "bonds_along_the_face": 0.0, "share_with_under_four_bonds": 0.0}, "largest_force_left_ev_angstrom": 0.697, "quench_ps": 14.1, "structure_from_learned_potential": {"lattice_angstrom": [[10.88, 0.0, 0.0], [0.0, 10.88, 0.0], [0.0, 0.0, 33.128]], "sites_fractional": [["Si", 0.9712, 0.969, 0.4094], ["Si", 0.2656, 0.2659, 0.406], ["Si", 0.9808, 0.4708, 0.4074], ["Si", 0.2749, 0.7602, 0.4088], ["Si", 0.4859, 0.9642, 0.4137], ["Si", 0.7721, 0.2665, 0.4098], ["Si", 0.4692, 0.4708, 0.4069], ["Si", 0.7704, 0.756, 0.4139], ["Si", 0.1245, 0.3713, 0.3663], ["Si", 0.3825, 0.1174, 0.3721], ["Si", 0.1232, 0.8675, 0.371], ["Si", 0.3728, 0.6182, 0.3666], ["Si", 0.6229, 0.3687, 0.3702], ["Si", 0.8719, 0.1184, 0.3695], ["Si", 0.6279, 0.8632, 0.3717], ["Si", 0.8759, 0.6219, 0.3699], ["Si", 0.9972, 0.2438, 0.3279], ["Si", 0.2486, 0.9987, 0.3303], ["Si", 0.0001, 0.7463, 0.3286], ["Si", 0.2454, 0.4992, 0.3265], ["Si", 0.5001, 0.2444, 0.3289], ["Si", 0.7447, 0.9959, 0.3292], ["Si", 0.5012, 0.7467, 0.3283], ["Si", 0.7463, 0.4993, 0.3293], ["Si", 0.125, 0.125, 0.2874], ["Si", 0.375, 0.375, 0.2874], ["Si", 0.125, 0.625, 0.2874], ["Si", 0.375, 0.875, 0.2874], ["Si", 0.625, 0.125, 0.2874], ["Si", 0.875, 0.375, 0.2874], ["Si", 0.625, 0.625, 0.2874], ["Si", 0.875, 0.875, 0.2874], ["Si", 0.0, 0.0, 0.2463], ["Si", 0.25, 0.25, 0.2463], ["Si", 0.0, 0.5, 0.2463], ["Si", 0.25, 0.75, 0.2463], ["Si", 0.5, 0.0, 0.2463], ["Si", 0.75, 0.25, 0.2463], ["Si", 0.5, 0.5, 0.2463], ["Si", 0.75, 0.75, 0.2463], ["Si", 0.125, 0.375, 0.2053], ["Si", 0.375, 0.125, 0.2053], ["Si", 0.125, 0.875, 0.2053], ["Si", 0.375, 0.625, 0.2053], ["Si", 0.625, 0.375, 0.2053], ["Si", 0.875, 0.125, 0.2053], ["Si", 0.625, 0.875, 0.2053], ["Si", 0.875, 0.625, 0.2053], ["Si", 0.0, 0.25, 0.1642], ["Si", 0.25, 0.0, 0.1642], ["Si", 0.0, 0.75, 0.1642], ["Si", 0.25, 0.5, 0.1642], ["Si", 0.5, 0.25, 0.1642], ["Si", 0.75, 0.0, 0.1642], ["Si", 0.5, 0.75, 0.1642], ["Si", 0.75, 0.5, 0.1642], ["Si", 0.125, 0.125, 0.1232], ["Si", 0.375, 0.375, 0.1232], ["Si", 0.125, 0.625, 0.1232], ["Si", 0.375, 0.875, 0.1232], ["Si", 0.625, 0.125, 0.1232], ["Si", 0.875, 0.375, 0.1232], ["Si", 0.625, 0.625, 0.1232], ["Si", 0.875, 0.875, 0.1232], ["Si", 0.0021, 0.0031, 0.0829], ["Si", 0.2502, 0.2494, 0.0828], ["Si", 0.9963, 0.5045, 0.0818], ["Si", 0.2525, 0.7478, 0.082], ["Si", 0.5037, 0.001, 0.082], ["Si", 0.752, 0.2511, 0.0802], ["Si", 0.4967, 0.5041, 0.0813], ["Si", 0.7451, 0.757, 0.0823], ["Si", 0.1334, 0.3856, 0.0436], ["Si", 0.3779, 0.1246, 0.0424], ["Si", 0.1353, 0.8847, 0.0435], ["Si", 0.388, 0.6436, 0.0386], ["Si", 0.6243, 0.3793, 0.0401], ["Si", 0.8867, 0.1291, 0.0399], ["Si", 0.6304, 0.8866, 0.0384], ["Si", 0.8693, 0.6338, 0.0417], ["Si", 0.0174, 0.2595, 0.0021], ["Si", 0.2886, 0.9732, 0.0006], ["Si", 0.9825, 0.7872, 0.0078], ["Si", 0.2786, 0.4926, 0.0038], ["Si", 0.4752, 0.2717, 0.0017], ["Si", 0.7796, 0.9917, 0.9977], ["Si", 0.5154, 0.7752, 0.9909], ["Si", 0.708, 0.5444, 0.0029], ["B", 0.5884, 0.8598, 0.561], ["O", 0.6657, 0.5888, 0.8451], ["B", 0.4493, 0.1764, 0.6461], ["B", 0.9342, 0.9358, 0.8144], ["O", 0.3046, 0.524, 0.6538], ["B", 0.7557, 0.5098, 0.8559], ["B", 0.958, 0.7851, 0.7595], ["O", 0.1594, 0.1134, 0.6866], ["B", 0.5782, 0.7877, 0.7558], ["B", 0.9876, 0.4014, 0.6598], ["O", 0.291, 0.3701, 0.8514], ["B", 0.193, 0.4311, 0.8666], ["B", 0.2145, 0.8168, 0.8408], ["O", 0.4437, 0.2223, 0.6839], ["B", 0.0759, 0.7893, 0.695], ["O", 0.6044, 0.8987, 0.7759], ["O", 0.6448, 0.102, 0.5082], ["O", 0.8854, 0.8629, 0.8479], ["O", 0.019, 0.735, 0.7274], ["O", 0.6425, 0.6824, 0.7503], ["B", 0.427, 0.5467, 0.6588], ["O", 0.9992, 0.5791, 0.9249], ["O", 0.4625, 0.5423, 0.5497], ["N", 0.2365, 0.3253, 0.6883], ["B", 0.6416, 0.1996, 0.4818], ["O", 0.1783, 0.1981, 0.4393], ["B", 0.5908, 0.9951, 0.4966], ["O", 0.3735, 0.8672, 0.4208], ["B", 0.7633, 0.1073, 0.9184], ["B", 0.8494, 0.3246, 0.5946], ["O", 0.4784, 0.4864, 0.6909], ["O", 0.5375, 0.6783, 0.5001], ["O", 0.3884, 0.8709, 0.9878], ["O", 0.3198, 0.7746, 0.8571], ["B", 0.573, 0.6794, 0.6118], ["N", 0.7939, 0.0438, 0.8809], ["O", 0.8664, 0.5677, 0.8674], ["O", 0.2118, 0.5377, 0.8874], ["O", 0.13, 0.0625, 0.7817], ["O", 0.4566, 0.3351, 0.8967], ["B", 0.8244, 0.3102, 0.8889], ["B", 0.2535, 0.579, 0.9241], ["B", 0.0033, 0.7005, 0.9342], ["B", 0.489, 0.9285, 0.7586], ["N", 0.7892, 0.3597, 0.5606], ["O", 0.8819, 0.8834, 0.9885], ["B", 0.2303, 0.6233, 0.4843], ["O", 0.2839, 0.2328, 0.9264], ["B", 0.0197, 0.2925, 0.8451], ["B", 0.5394, 0.0378, 0.6001], ["O", 0.5821, 0.8973, 0.5218], ["B", 0.4345, 0.2676, 0.501], ["B", 0.0244, 0.5983, 0.4802], ["B", 0.3453, 0.2648, 0.7061], ["O", 0.9758, 0.0583, 0.6509], ["B", 0.5979, 0.4486, 0.6942], ["N", 0.7483, 0.3793, 0.8589], ["O", 0.6312, 0.3657, 0.7222], ["O", 0.925, 0.4298, 0.6187], ["O", 0.0852, 0.9124, 0.6916], ["B", 0.7972, 0.6177, 0.484], ["O", 0.7385, 0.0477, 0.9539], ["O", 0.3512, 0.2346, 0.7457], ["O", 0.0721, 0.3947, 0.8616], ["O", 0.6597, 0.3625, 0.7924], ["O", 0.6074, 0.6438, 0.9888], ["O", 0.8893, 0.5621, 0.5621], ["B", 0.7799, 0.9163, 0.8755], ["B", 0.5483, 0.5976, 0.86], ["B", 0.5946, 0.7863, 0.9062], ["O", 0.0998, 0.2082, 0.9639], ["B", 0.1276, 0.9383, 0.7878], ["B", 0.7123, 0.3051, 0.8249], ["O", 0.5643, 0.8184, 0.944], ["O", 0.3649, 0.3703, 0.423], ["O", 0.8692, 0.8677, 0.4253], ["O", 0.1014, 0.7991, 0.8595], ["O", 0.8766, 0.3697, 0.4203], ["B", 0.8516, 0.4089, 0.9552], ["O", 0.238, 0.6959, 0.4509], ["O", 0.5469, 0.2821, 0.4831], ["O", 0.865, 0.2133, 0.6138], ["O", 0.9163, 0.6572, 0.484], ["B", 0.5184, 0.6516, 0.5397], ["O", 0.3553, 0.2026, 0.6198], ["O", 0.2551, 0.1576, 0.559], ["B", 0.9845, 0.8107, 0.8717], ["O", 0.9486, 0.7853, 0.9093], ["O", 0.06, 0.246, 0.8099], ["B", 0.9537, 0.1806, 0.641], ["O", 0.9213, 0.2361, 0.8658], ["O", 0.5481, 0.9883, 0.4572], ["B", 0.4082, 0.2588, 0.9259], ["B", 0.4469, 0.1539, 0.7551], ["B", 0.1254, 0.1077, 0.462], ["O", 0.4621, 0.5066, 0.8522], ["O", 0.7283, 0.2084, 0.4524], ["O", 0.0259, 0.6259, 0.6118], ["O", 0.761, 0.491, 0.9588], ["O", 0.8969, 0.4002, 0.914], ["N", 0.0297, 0.2729, 0.6592], ["B", 0.8413, 0.1263, 0.8459], ["B", 0.1393, 0.2366, 0.679], ["N", 0.5588, 0.7333, 0.5712], ["B", 0.5889, 0.6334, 0.4661], ["B", 0.2094, 0.1606, 0.9506], ["O", 0.7559, 0.5243, 0.5083], ["B", 0.3526, 0.1426, 0.5837], ["O", 0.4886, 0.2181, 0.9551], ["B", 0.9466, 0.5401, 0.5967], ["N", 0.7136, 0.6762, 0.4555], ["B", 0.0722, 0.0275, 0.6756], ["O", 0.2234, 0.5221, 0.9587], ["O", 0.3811, 0.3595, 0.5223], ["O", 0.7454, 0.1848, 0.824], ["B", 0.3886, 0.4842, 0.5226], ["B", 0.8086, 0.4754, 0.5441], ["O", 0.5618, 0.1951, 0.7617], ["B", 0.6149, 0.3089, 0.7584], ["N", 0.0103, 0.8754, 0.7852], ["O", 0.8393, 0.6297, 0.6762], ["O", 0.4773, 0.6251, 0.6315], ["O", 0.4456, 0.0638, 0.5732], ["O", 0.6798, 0.4912, 0.6661], ["O", 0.1037, 0.4876, 0.6599], ["O", 0.3686, 0.1607, 0.4968], ["O", 0.1615, 0.0897, 0.5008], ["O", 0.0336, 0.0343, 0.4485], ["O", 0.8185, 0.554, 0.7432], ["O", 0.7005, 0.8315, 0.8873], ["B", 0.3817, 0.7209, 0.8882], ["O", 0.0457, 0.5167, 0.4492], ["O", 0.4209, 0.0309, 0.757], ["B", 0.0371, 0.1249, 0.8007], ["O", 0.9081, 0.3506, 0.9847], ["O", 0.8386, 0.7564, 0.7682], ["O", 0.129, 0.7113, 0.6674], ["O", 0.2258, 0.8818, 0.8056], ["O", 0.0581, 0.7322, 0.9686], ["O", 0.9209, 0.4329, 0.6947], ["O", 0.5461, 0.1025, 0.6356], ["O", 0.7674, 0.2332, 0.9178], ["O", 0.5288, 0.5492, 0.4435], ["O", 0.6126, 0.9403, 0.5924], ["B", 0.2247, 0.4417, 0.6693], ["B", 0.7317, 0.6032, 0.6568], ["B", 0.0883, 0.6144, 0.6464], ["O", 0.1208, 0.6244, 0.5049], ["B", 0.4058, 0.4043, 0.8666], ["B", 0.7667, 0.6639, 0.7541], ["O", 0.2406, 0.0423, 0.959], ["O", 0.6881, 0.6821, 0.6285], ["O", 0.3225, 0.549, 0.4952], ["O", 0.3263, 0.6816, 0.9232], ["B", 0.2628, 0.1372, 0.5186], ["N", 0.514, 0.7046, 0.8826], ["B", 0.9274, 0.5191, 0.8985], ["N", 0.9319, 0.0628, 0.818], ["O", 0.3766, 0.3825, 0.9937], ["O", 0.4623, 0.8151, 0.74], ["B", 0.8622, 0.536, 0.705]]}, "structure_after_r2scan": {"lattice_angstrom": [[10.88, 0.0, 0.0], [0.0, 10.88, 0.0], [0.0, 0.0, 33.128]], "sites_fractional": [["Si", 0.968, 0.9681, 0.4092], ["Si", 0.2629, 0.267, 0.4046], ["Si", 0.982, 0.4666, 0.4051], ["Si", 0.2712, 0.7637, 0.4102], ["Si", 0.4812, 0.9674, 0.413], ["Si", 0.7678, 0.2703, 0.4108], ["Si", 0.4636, 0.4761, 0.4088], ["Si", 0.7707, 0.7554, 0.4099], ["Si", 0.1244, 0.37, 0.3641], ["Si", 0.3814, 0.119, 0.3718], ["Si", 0.1218, 0.8693, 0.3712], ["Si", 0.3687, 0.6213, 0.3677], ["Si", 0.6202, 0.375, 0.3719], ["Si", 0.8675, 0.1199, 0.3707], ["Si", 0.6244, 0.8657, 0.3714], ["Si", 0.8795, 0.6215, 0.3685], ["Si", 0.9945, 0.2414, 0.3275], ["Si", 0.2485, 0.9991, 0.33], ["Si", 0.002, 0.7473, 0.3278], ["Si", 0.2464, 0.5004, 0.326], ["Si", 0.501, 0.2473, 0.3293], ["Si", 0.744, 0.9965, 0.329], ["Si", 0.4992, 0.7465, 0.3284], ["Si", 0.7463, 0.4993, 0.3291], ["Si", 0.125, 0.125, 0.2874], ["Si", 0.375, 0.375, 0.2874], ["Si", 0.125, 0.625, 0.2874], ["Si", 0.375, 0.875, 0.2874], ["Si", 0.625, 0.125, 0.2874], ["Si", 0.875, 0.375, 0.2874], ["Si", 0.625, 0.625, 0.2874], ["Si", 0.875, 0.875, 0.2874], ["Si", 0.0, 0.0, 0.2463], ["Si", 0.25, 0.25, 0.2463], ["Si", 0.0, 0.5, 0.2463], ["Si", 0.25, 0.75, 0.2463], ["Si", 0.5, 0.0, 0.2463], ["Si", 0.75, 0.25, 0.2463], ["Si", 0.5, 0.5, 0.2463], ["Si", 0.75, 0.75, 0.2463], ["Si", 0.125, 0.375, 0.2053], ["Si", 0.375, 0.125, 0.2053], ["Si", 0.125, 0.875, 0.2053], ["Si", 0.375, 0.625, 0.2053], ["Si", 0.625, 0.375, 0.2053], ["Si", 0.875, 0.125, 0.2053], ["Si", 0.625, 0.875, 0.2053], ["Si", 0.875, 0.625, 0.2053], ["Si", 0.0, 0.25, 0.1642], ["Si", 0.25, 0.0, 0.1642], ["Si", 0.0, 0.75, 0.1642], ["Si", 0.25, 0.5, 0.1642], ["Si", 0.5, 0.25, 0.1642], ["Si", 0.75, 0.0, 0.1642], ["Si", 0.5, 0.75, 0.1642], ["Si", 0.75, 0.5, 0.1642], ["Si", 0.125, 0.125, 0.1232], ["Si", 0.375, 0.375, 0.1232], ["Si", 0.125, 0.625, 0.1232], ["Si", 0.375, 0.875, 0.1232], ["Si", 0.625, 0.125, 0.1232], ["Si", 0.875, 0.375, 0.1232], ["Si", 0.625, 0.625, 0.1232], ["Si", 0.875, 0.875, 0.1232], ["Si", 0.0018, 0.0023, 0.0829], ["Si", 0.2496, 0.2491, 0.0832], ["Si", 0.9954, 0.5041, 0.0823], ["Si", 0.2514, 0.7485, 0.0822], ["Si", 0.5035, 0.0007, 0.0822], ["Si", 0.7524, 0.2504, 0.0806], ["Si", 0.497, 0.5032, 0.0814], ["Si", 0.7454, 0.7563, 0.0822], ["Si", 0.1302, 0.3834, 0.0443], ["Si", 0.3766, 0.1244, 0.0427], ["Si", 0.1329, 0.8826, 0.043], ["Si", 0.3844, 0.641, 0.0388], ["Si", 0.6247, 0.3772, 0.0403], ["Si", 0.8841, 0.1268, 0.0398], ["Si", 0.6279, 0.8843, 0.0385], ["Si", 0.8692, 0.6315, 0.0414], ["Si", 0.0148, 0.2576, 0.003], ["Si", 0.2863, 0.9733, 0.0015], ["Si", 0.9802, 0.7846, 0.0074], ["Si", 0.2749, 0.4891, 0.0055], ["Si", 0.4735, 0.2721, 0.0025], ["Si", 0.7769, 0.9875, 0.9986], ["Si", 0.5086, 0.7693, 0.9931], ["Si", 0.7073, 0.5424, 0.0035], ["B", 0.5529, 0.8805, 0.5621], ["O", 0.658, 0.5817, 0.8459], ["B", 0.4304, 0.224, 0.6417], ["B", 0.9178, 0.9251, 0.8135], ["O", 0.2697, 0.5306, 0.6473], ["B", 0.7471, 0.5009, 0.8562], ["B", 0.9317, 0.784, 0.7555], ["O", 0.1342, 0.1233, 0.6831], ["B", 0.5533, 0.7928, 0.7466], ["B", 0.9454, 0.4022, 0.6556], ["O", 0.2868, 0.3581, 0.8499], ["B", 0.1897, 0.4151, 0.8673], ["B", 0.1961, 0.7887, 0.8359], ["O", 0.4227, 0.2738, 0.6793], ["B", 0.0472, 0.7957, 0.6897], ["O", 0.5778, 0.9056, 0.7656], ["O", 0.6203, 0.1208, 0.5094], ["O", 0.8691, 0.8509, 0.8463], ["O", 0.9871, 0.7407, 0.7212], ["O", 0.6158, 0.6853, 0.7449], ["B", 0.3822, 0.578, 0.6568], ["O", 0.9947, 0.5727, 0.9234], ["O", 0.4963, 0.5448, 0.545], ["N", 0.1998, 0.3378, 0.6835], ["B", 0.6288, 0.2172, 0.4824], ["O", 0.1674, 0.1992, 0.4357], ["B", 0.5669, 0.0144, 0.497], ["O", 0.3714, 0.8691, 0.4226], ["B", 0.7554, 0.0988, 0.9189], ["B", 0.8127, 0.2806, 0.5802], ["O", 0.426, 0.546, 0.6943], ["O", 0.5647, 0.6982, 0.4995], ["O", 0.384, 0.8697, 0.9887], ["O", 0.3022, 0.7498, 0.8526], ["B", 0.5381, 0.6919, 0.6105], ["N", 0.7837, 0.0347, 0.8811], ["O", 0.8601, 0.5572, 0.8664], ["O", 0.2108, 0.5174, 0.8895], ["O", 0.1209, 0.0442, 0.7833], ["O", 0.4519, 0.3351, 0.8969], ["B", 0.8165, 0.3021, 0.8894], ["B", 0.2449, 0.5714, 0.9252], ["B", 0.996, 0.6946, 0.9329], ["B", 0.4673, 0.9356, 0.7455], ["N", 0.7725, 0.3358, 0.5479], ["O", 0.8793, 0.8806, 0.9882], ["B", 0.2237, 0.6437, 0.4891], ["O", 0.2815, 0.2325, 0.9273], ["B", 0.0141, 0.2791, 0.8462], ["B", 0.5006, 0.0621, 0.6003], ["O", 0.5444, 0.9211, 0.5234], ["B", 0.4217, 0.3015, 0.4969], ["B", 0.0226, 0.5876, 0.4765], ["B", 0.3132, 0.2866, 0.7005], ["O", 0.9586, 0.0558, 0.6464], ["B", 0.5332, 0.484, 0.7018], ["N", 0.74, 0.3703, 0.8594], ["O", 0.5442, 0.4149, 0.7353], ["O", 0.8788, 0.4346, 0.6194], ["O", 0.0695, 0.9183, 0.6894], ["B", 0.7922, 0.5989, 0.4753], ["O", 0.7317, 0.0387, 0.9542], ["O", 0.315, 0.2367, 0.7379], ["O", 0.0682, 0.38, 0.8626], ["O", 0.6388, 0.3561, 0.7954], ["O", 0.6054, 0.6399, 0.9897], ["O", 0.8427, 0.5496, 0.5591], ["B", 0.7655, 0.9077, 0.8761], ["B", 0.5382, 0.5911, 0.8589], ["B", 0.5788, 0.7764, 0.9064], ["O", 0.0969, 0.2085, 0.9644], ["B", 0.1106, 0.9192, 0.7852], ["B", 0.6998, 0.2963, 0.8259], ["O", 0.5505, 0.8051, 0.9442], ["O", 0.3587, 0.373, 0.4235], ["O", 0.8663, 0.8661, 0.4251], ["O", 0.0818, 0.7719, 0.8539], ["O", 0.8766, 0.3701, 0.4208], ["B", 0.8485, 0.4056, 0.9556], ["O", 0.231, 0.703, 0.453], ["O", 0.5396, 0.3065, 0.483], ["O", 0.8427, 0.191, 0.6058], ["O", 0.9101, 0.6388, 0.4785], ["B", 0.5319, 0.6658, 0.5375], ["O", 0.3429, 0.2578, 0.6143], ["O", 0.236, 0.2097, 0.5552], ["B", 0.9684, 0.7932, 0.8686], ["O", 0.9393, 0.7772, 0.9073], ["O", 0.057, 0.2296, 0.8117], ["B", 0.9314, 0.1755, 0.6351], ["O", 0.913, 0.2259, 0.8659], ["O", 0.5377, 0.0038, 0.4567], ["B", 0.4053, 0.2595, 0.9268], ["B", 0.4149, 0.1626, 0.7472], ["B", 0.1179, 0.1121, 0.4604], ["O", 0.4534, 0.4998, 0.85], ["O", 0.7194, 0.2178, 0.4541], ["O", 0.9724, 0.6297, 0.6083], ["O", 0.7591, 0.489, 0.959], ["O", 0.8901, 0.3929, 0.9139], ["N", 0.9962, 0.275, 0.6537], ["B", 0.8315, 0.1168, 0.8461], ["B", 0.1065, 0.2449, 0.6747], ["N", 0.5393, 0.7512, 0.5706], ["B", 0.5874, 0.6374, 0.4643], ["B", 0.2067, 0.1604, 0.9516], ["O", 0.7491, 0.5018, 0.4979], ["B", 0.3285, 0.186, 0.5808], ["O", 0.4867, 0.2198, 0.9556], ["B", 0.8961, 0.5362, 0.5952], ["N", 0.7102, 0.661, 0.4477], ["B", 0.0536, 0.0314, 0.6724], ["O", 0.2168, 0.5205, 0.9608], ["O", 0.3621, 0.4011, 0.5124], ["O", 0.7357, 0.1769, 0.8239], ["B", 0.3944, 0.5179, 0.5223], ["B", 0.7867, 0.4581, 0.5352], ["O", 0.5217, 0.2094, 0.7609], ["B", 0.5684, 0.3269, 0.7632], ["N", 0.9889, 0.8653, 0.7827], ["O", 0.7979, 0.6185, 0.676], ["O", 0.4316, 0.6528, 0.6283], ["O", 0.4049, 0.0878, 0.5744], ["O", 0.6254, 0.493, 0.6734], ["O", 0.0659, 0.4967, 0.6555], ["O", 0.3542, 0.1943, 0.4947], ["O", 0.1517, 0.1096, 0.5002], ["O", 0.0321, 0.0289, 0.4492], ["O", 0.7891, 0.5501, 0.7433], ["O", 0.6855, 0.8245, 0.8877], ["B", 0.3657, 0.7087, 0.8858], ["O", 0.055, 0.5089, 0.4462], ["O", 0.4003, 0.038, 0.7422], ["B", 0.0299, 0.1101, 0.8022], ["O", 0.9063, 0.348, 0.9847], ["O", 0.8114, 0.7568, 0.7642], ["O", 0.0899, 0.72, 0.6598], ["O", 0.2064, 0.8514, 0.8], ["O", 0.05, 0.7293, 0.9669], ["O", 0.8901, 0.4269, 0.694], ["O", 0.5181, 0.1375, 0.6334], ["O", 0.7605, 0.2245, 0.9181], ["O", 0.5035, 0.557, 0.449], ["O", 0.5675, 0.9594, 0.5949], ["B", 0.1868, 0.4527, 0.6634], ["B", 0.6861, 0.5959, 0.6589], ["B", 0.0438, 0.6205, 0.641], ["O", 0.11, 0.6177, 0.5042], ["B", 0.3996, 0.3976, 0.8656], ["B", 0.7393, 0.6636, 0.7512], ["O", 0.2376, 0.042, 0.9598], ["O", 0.6489, 0.6715, 0.6289], ["O", 0.3238, 0.6161, 0.5118], ["O", 0.3087, 0.6795, 0.9214], ["B", 0.2474, 0.1722, 0.5158], ["N", 0.4993, 0.6969, 0.8813], ["B", 0.9211, 0.5107, 0.898], ["N", 0.9217, 0.0518, 0.8186], ["O", 0.3752, 0.3829, 0.9939], ["O", 0.4424, 0.8209, 0.7274], ["B", 0.8271, 0.5274, 0.7047]]}, "definitions": "The barrier for holes is the channel's valence edge less the insulator's, and that for electrons is the insulator's conduction edge less the channel's. By our own rule, the glass's valence edge passes over one filled level for every 20 anions, which in oxides usually puts it 0.2 to 0.7 eV under the highest, and with nitrogen can put it further. Its conduction edge passes over up to as many empty levels that are spread over fewer than ten atoms.", "run_times": ["r²SCAN and HSE06 on the channel's crystal in our DFT code (8 atoms): 26 s on 16 vCPUs (Intel Xeon).", "melt, quench and vibrations of the glass with PET-MAD, 6 runs (136 atoms): 3,116 to 3,662 s each on 4 vCPUs (AMD EPYC).", "r²SCAN relaxation of the glass in our DFT code, 6 runs (136 atoms): 267 to 614 s each on 16 vCPUs (AMD EPYC).", "levels of the glass in our DFT code, once with HSE06 and twice with dielectric-dependent PBE0, 6 runs (136 atoms): 263 to 459 s each on 16 vCPUs (AMD EPYC, Intel Xeon).", "melt and quench of the insulator on the channel with PET-MAD, 10 runs (249 atoms): 775 to 1,265 s each on 16 vCPUs (AMD EPYC, Intel Xeon).", "r²SCAN relaxation of the stack in our DFT code, 10 runs (249 atoms): 181 to 409 s each on 16 vCPUs (AMD EPYC, Intel Xeon)."]}